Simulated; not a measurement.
{"formula": "BaB2S3O13", "space_group": "Pnma", "property": "elastic stiffness", "method": {"name": "r²SCAN, from the stresses under strains of about 1% with the atoms relaxed, at 0 K", "program": "dft", "known_error": "In our tests of r²SCAN on semiconductors and insulators without moments, the bulk modulus was typically 6% from the measured one (167 crystals), and the shear modulus 4%, mostly too high (57)."}, "notes": ["The constants are the independent ones, in Voigt's notation, with x along a and y in the plane of a and b.", "The first three moduli are a polycrystal's, as Hill's means of Reuss's and Voigt's bounds, and they give the sound speeds and the Debye temperature. The hydrostatic bulk modulus is a single crystal's, in the limit of zero pressure. The minimum conductivity is Cahill's estimate of what vibrations alone would carry in the same solid fully disordered, at high temperature, and isn't the crystal's.", "An elastically stable crystal can still have unstable vibrations.", "The remaining notes are on the crystal's structure and ground state.", "The gap in r²SCAN is typically 20 to 30% too narrow, by our tests."], "caution": "Some of these results are doubtful; see the notes after them.", "values": {"bulk_modulus_GPa": 35.5, "shear_modulus_GPa": 24.6, "young_modulus_GPa": 60.0, "poisson_ratio": 0.22, "elastically_stable": true, "elastic_constants_GPa": {"C11": 84.8, "C12": 10.5, "C13": 15.2, "C22": 58.9, "C23": 4.6, "C33": 133, "C44": 12.0, "C55": 36.2, "C66": 13.0}, "density_g_per_cm3": 3.2, "hydrostatic_bulk_modulus_GPa": 33.6, "bulk_modulus_bounds_GPa": [33.6, 37.5], "shear_modulus_bounds_GPa": [20.5, 28.7], "universal_anisotropy_index": 2.1, "bulk_over_shear_modulus": 1.44, "young_moduli_along_x_y_z_GPa": [81.4, 57.5, 130], "linear_compressibilities_along_x_y_z_per_TPa": [8.87, 14.9, 5.97], "longitudinal_sound_speed_km_per_s": 4.62, "transverse_sound_speed_km_per_s": 2.77, "mean_sound_speed_km_per_s": 3.07, "debye_temperature_K": 392, "minimum_lattice_thermal_conductivity_W_per_m_K": 1.0}, "structure": {"cell": {"a": 17.283, "b": 12.519, "c": 4.438}, "sites": [["Ba", "4c", 0.2166, 0.25, 0.0256], ["B", "8d", 0.0816, 0.6502, 0.5624], ["S", "4c", 0.0449, 0.25, 0.6381], ["S", "8d", 0.1497, 0.564, 0.0566], ["O", "4c", 0.0473, 0.25, 0.96], ["O", "4c", 0.1218, 0.25, 0.5081], ["O", "4c", 0.3813, 0.25, 0.0319], ["O", "8d", 0.0013, 0.1526, 0.5199], ["O", "8d", 0.0808, 0.6067, 0.8793], ["O", "8d", 0.1215, 0.5654, 0.3826], ["O", "8d", 0.165, 0.0453, 0.9824], ["O", "8d", 0.2152, 0.6356, 0.0225]], "relaxed_in": "r²SCAN", "starting_structure": "a calculated one from the Materials Project"}, "ground_state": {"method": "r²SCAN", "program": "dft", "energy_above_hull_meV_per_atom": 0, "magnetic_order": "none"}, "notes_on_the_results": {"notes": ["The crystal is so anisotropic that its polycrystal's shear modulus, and what follows from that, is only a rough guide."]}, "run_times": {"this_property": ["r²SCAN relaxation in a fixed cell for the elastic constants, 6 runs (76 atoms, 20 k-points): from 59 s (7 steps) to 91 s (8 steps) on 16 vCPUs, summing to 7.2 min.", "r²SCAN relaxation in a fixed cell for the elastic constants (76 atoms, 20 k-points, 5 steps): 5 s on one H100 GPU.", "Together these used 1.9 vCPU-hours and 5 s of an H100."]}}